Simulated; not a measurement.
{"formula": "Hf2Rh3Pt3", "space_group": "Pmmm", "property": "plasma frequency and Fermi velocity", "method": {"name": "r²SCAN", "program": "The DFT code and BoltzTraP2 26.3.1", "known_error": "In our tests on 28 metals, its plasma frequencies missed the measured ones by 13% in the median and were mostly too high, most of all in the magnets Fe and FeSn, at 1.7 and 2.6 times the measured."}, "notes": ["BoltzTraP2 interpolated the bands from 720 irreducible k-points. The sums over the Fermi surface are at 300 K, without spin–orbit coupling. The plasma frequency is Drude's, unscreened. All electrons are taken to have one mean free path λ, which isn't calculated. Correlations that make electrons heavier are left out."], "structure": {"cell": {"a": 3.956, "b": 4.001, "c": 7.82}, "sites": [["Hf", "2q", 0, 0, 0.2452], ["Rh", "1b", 0.5, 0, 0], ["Rh", "1d", 0.5, 0, 0.5], ["Rh", "1e", 0, 0.5, 0], ["Pt", "1g", 0, 0.5, 0.5], ["Pt", "2t", 0.5, 0.5, 0.2484]], "relaxed_in": "r²SCAN", "starting_structure": "a calculated one from the Alexandria database"}, "values": {"plasma_frequency_eV": 4.79, "rms_fermi_velocity_1e5_m_per_s": 4.46, "resistivity_times_mean_free_path_1e-16_ohm_m2": 10.5, "lowest_plasma_frequency_eV": 4.2, "highest_plasma_frequency_eV": 5.15, "resistivity_times_mean_free_path_along_best_axis_1e-16_ohm_m2": 9.08, "resistivity_times_mean_free_path_along_worst_axis_1e-16_ohm_m2": 13.2}, "ground_state": {"method": "r²SCAN", "program": "dft", "energy_above_hull_meV_per_atom": 0, "magnetic_order": "none"}, "notes_on_the_results": {"notes": ["The plasma frequency is 5.15 eV along b, 4.97 along a and 4.20 along c, with a root mean square of 4.79. On their own k-mesh, these sums have 0.68 states per eV and atom at the Fermi level.", "The resistivity times λ is 9.08 × 10⁻¹⁶ Ω m² along b, 9.97 along a and 13.2 along c, with a harmonic mean of 10.5."]}, "run_times": {"this_property": ["r²SCAN single point with band energies (8 atoms, 392 k-points, bands at 117 k-points): 22 s on 4 vCPUs (AMD EPYC).", "r²SCAN single point with band energies, 4 runs (8 atoms, 392 k-points): from 13 s (bands at 276 k-points) to 20 s (bands at 720 k-points) on 16 vCPUs (AMD EPYC), summing to 66 s.", "BoltzTraP2, band interpolation and Boltzmann transport, 3 runs (8 atoms, 7 bands): from 7 s (117 irreducible k-points) to 13 s (720 irreducible k-points) on 4 vCPUs (AMD EPYC), summing to 29 s.", "Together these used 21 vCPU-minutes."]}}